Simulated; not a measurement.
{"formula": "C6H11I3N2", "space_group": "P-1", "property": "band gap", "method": {"name": "HSE06, without phonons or spin–orbit coupling, but for the values that name the coupling", "program": "dft", "known_error": ""}, "notes": ["HSE06's band edges were sought on its k-mesh, at points where the ground state's bands lie at or near their edges, and where its own levels pointed to a narrower gap. So a place that symmetry doesn't fix is usually taken from those bands, and is only rough.", "The change that spin–orbit coupling makes to the gap is from HSE06 made self-consistent with it.", "Coordinates of k are in the reciprocal axes of the conventional cell."], "structure": {"cell": {"a": 7.649, "b": 9.564, "c": 9.685, "alpha": 117.01, "beta": 92.5, "gamma": 107.04}, "sites": [["C", "2i", 0.14, 0.189, 0.1635], ["C", "2i", 0.1742, 0.8412, 0.2093], ["C", "2i", 0.177, 0.6204, 0.2774], ["C", "2i", 0.2125, 0.3735, 0.284], ["C", "2i", 0.2524, 0.5836, 0.0496], ["C", "2i", 0.2604, 0.4527, 0.0681], ["H", "2i", 0.0002, 0.1515, 0.0974], ["H", "2i", 0.0268, 0.8163, 0.1716], ["H", "2i", 0.1367, 0.6734, 0.39], ["H", "2i", 0.1311, 0.1194, 0.2278], ["H", "2i", 0.1255, 0.4021, 0.3719], ["H", "2i", 0.2204, 0.9326, 0.3349], ["H", "2i", 0.2332, 0.1554, 0.0817], ["H", "2i", 0.2583, 0.8894, 0.1421], ["H", "2i", 0.2796, 0.6128, 0.9558], ["H", "2i", 0.2983, 0.3468, 0.9933], ["H", "2i", 0.3558, 0.4137, 0.3458], ["N", "2i", 0.201, 0.6867, 0.1815], ["N", "2i", 0.2114, 0.4775, 0.2101], ["I", "2i", 0.2788, 0.2926, 0.6282], ["I", "2i", 0.302, 0.0243, 0.6904], ["I", "2i", 0.3262, 0.7435, 0.734]], "relaxed_in": "r²SCAN+rVV10", "starting_structure": "a measured one from the Crystallography Open Database"}, "values": {"band_gap_eV": 2.28, "gap_type": "indirect, but nearly direct", "valence_top_at": "near k = (0.3, −0.47, 0.61)", "conduction_bottom_at": "zone-boundary point k = (0.5, −0.5, 0.5)", "least_direct_gap_eV": 2.29, "least_direct_gap_at": "zone-boundary point k = (0.5, −0.5, 0.5)", "band_gap_with_spin_orbit_eV": 2.07, "least_direct_gap_with_spin_orbit_eV": 2.09}, "ground_state": {"method": "r²SCAN+rVV10", "program": "dft", "energy_above_hull_meV_per_atom": 172, "band_gap_eV": 1.74, "band_gap_with_spin_orbit_eV": 1.53, "magnetic_order": "none"}, "notes_on_the_results": {"notes": ["At their nearest, the two edges' k-points lie 0.18 Å⁻¹ apart."]}, "run_times": {"this_property": ["HSE06 single point with band energies (44 atoms, 3×3×3 k-mesh, bands at 8 k-points): 43 s on 32 vCPUs (Intel Xeon).", "HSE06 single point with band energies (44 atoms, 8 k-points, bands at 3 k-points): 29 s on 16 vCPUs (Intel Xeon).", "HSE06+SOC single point with band energies (44 atoms, 8 k-points, bands at 3 k-points): 1.8 min on 32 vCPUs (Intel Xeon).", "Together these used 88 vCPU-minutes."]}}